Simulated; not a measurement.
{"material": "amorphous W₇₅Zr₂₅", "nominal_atomic_percent": {"W": 75.0, "Zr": 25.0}, "how_its_cells_were_made": "The learned potential PET-MAD-S 1.6 cooled 6 melts of about 100 atoms (starting temperature 3000 to 3500 K) at 23 to 220 K/ps, with its pressure corrected to DFT's, to 45% of their starting temperature, and then to 300 K in a few ps. VASP, in r²SCAN at one k-point, without spin, then relaxed each glass's atoms and volume at 0 K. So fast a quench leaves more disorder than a real glass has, and the composition may really crystallise or unmix.", "cell": "Number 1 of 6. One cell's values scatter about the glass's.", "atoms_in_the_cell": {"W": 75, "Zr": 25}, "structure": {"method": "A learned potential's quench, relaxed in r²SCAN by VASP.", "cubic_cell_side_angstrom": 12.167, "positions_angstrom": {"W": [[4.81, 9.94, 4.68], [6.1, 6.51, 8.05], [10.89, 2.1, 3.59], [4.49, 4.71, 0.68], [9.96, 8.86, 2.7], [2.85, 6.65, 10.97], [11.01, 7.67, 6.7], [9.23, 10.23, 10.58], [2.82, 10.03, 10.27], [0.48, 0.73, 2.33], [2.54, 8.13, 8.43], [0.36, 1.63, 9.19], [2.07, 5.4, 1.36], [11.89, 3.63, 0.83], [11.63, 4.92, 4.94], [10.35, 11.52, 3.33], [9.82, 5.41, 11.84], [0.7, 6.22, 9.12], [10.96, 11.76, 8.3], [4.43, 7.19, 3.05], [0.5, 8.28, 1.56], [11.88, 7.89, 4.19], [0.6, 8.69, 11.06], [7.22, 4.79, 0.1], [11.29, 6.09, 2.17], [6.99, 3.66, 4.39], [9.3, 9.31, 5.23], [2.2, 4.22, 5.68], [1.59, 11.11, 0.63], [8.15, 1.35, 3.68], [2.56, 8.97, 3.22], [10.51, 5.16, 7.44], [11.27, 3.96, 10.2], [0.25, 11.21, 10.42], [1.82, 6.36, 3.83], [4.94, 3.33, 6.16], [7.23, 1.8, 6.28], [6.08, 9.89, 11.39], [1.16, 6.41, 6.52], [0.24, 6.1, 11.69], [6.76, 8.56, 6.07], [7.72, 4.54, 6.96], [10.41, 8.15, 0.07], [8.6, 6.83, 1.49], [0.18, 1.36, 11.94], [11.17, 10.72, 0.77], [4.77, 8.1, 9.8], [11.67, 10.5, 6.01], [3.93, 7.36, 5.65], [6.89, 11.16, 6.1], [4.7, 0.54, 6.56], [6.56, 5.52, 2.66], [0.41, 10.38, 3.41], [9.55, 3.29, 5.42], [6.05, 6.0, 5.35], [9.35, 9.65, 7.9], [7.26, 12.16, 11.18], [6.7, 9.42, 8.63], [0.93, 3.71, 3.18], [8.49, 7.1, 7.49], [3.22, 11.53, 2.63], [4.37, 9.77, 7.31], [5.36, 9.94, 2.08], [7.69, 10.9, 3.54], [10.21, 0.55, 10.58], [8.55, 4.96, 9.46], [2.49, 0.76, 10.63], [8.09, 9.7, 0.93], [6.42, 2.79, 1.85], [0.62, 3.91, 7.79], [10.53, 7.13, 9.65], [4.18, 11.66, 0.04], [0.07, 9.19, 8.52], [6.44, 0.17, 1.39], [2.59, 11.47, 5.14]], "Zr": [[9.54, 0.15, 5.94], [1.8, 9.03, 5.87], [8.52, 2.66, 11.18], [2.66, 1.81, 4.49], [7.89, 0.04, 8.55], [3.46, 5.36, 8.09], [9.11, 6.32, 4.62], [2.87, 2.09, 1.29], [5.35, 0.89, 3.91], [4.84, 11.85, 9.27], [4.06, 4.29, 3.48], [5.14, 2.17, 11.37], [0.12, 1.6, 6.1], [7.89, 7.6, 10.57], [9.42, 0.84, 1.15], [9.25, 4.01, 2.39], [5.31, 5.16, 10.32], [5.85, 7.34, 0.53], [3.02, 2.29, 8.07], [7.08, 8.22, 3.38], [9.69, 2.46, 8.18], [6.25, 2.79, 8.71], [1.9, 11.5, 7.92], [2.11, 3.78, 10.83], [3.3, 8.71, 0.53]]}}, "density": {"method": "The volume that VASP's r²SCAN gave after the learned potential's quench.", "known_error": "Against 31 measured amorphous metals it was 3% high on average, and its root-mean-square error in a change was 9%.", "g_per_cm3": 14.8}, "resistivity": {"method": "Calculated by the Kubo–Greenwood formula, in r²SCAN without spin, by our plane-wave PAW DFT code, at 500 eV on a shifted 3×3×3 mesh. The formula's delta function is broadened to a half-width of 0.1 eV at 1/e of its height. The conductivity is averaged over the axes. The structure is VASP's relaxed one, with no thermal motion, so the temperature enters only by the Fermi function. Spin–orbit coupling, localisation beyond the cell, and a real sample's impurities, voids and surfaces are left out.", "known_error": "It narrowly missed our bar on 93 measured amorphous metals with under 40% of Mn, Fe and Co. It was about 10% low on average, and the root-mean-square error of the logarithm was 26% (32% among films), against 53% for one constant. By a split made afterwards, the 71 that are based on transition metals give 21% against 28%, with 83% of clearly different pairs in the right order, where our bar is 85%. All ten that measure over 300 µΩ cm came out at 0.4 to 0.7 of that. Only one of the 93 held nitrogen, and none was a boride or phosphide of an early transition metal.", "cautions": ["Some of these results are doubtful; see the notes after them."], "at_300_k_microohm_cm": 140.0, "at_other_broadenings_microohm_cm": {"0.05 eV": 140.0, "0.2 eV": 137.0, "0.4 eV": 134.0}, "notes_on_the_results": {"cautions": ["In this cell, Bragg reflections are stronger than in most of our glasses, and such partial order can lower the resistivity.", "Among the checked alloys that were calculated at 100 to 200 µΩ cm, one constant did as well as this method (22%), so a small difference from another such alloy may not be real."]}}, "density_of_states": {"method": "Our sums over the same levels, in r²SCAN without spin, by our plane-wave PAW DFT code, each broadened by exp(−x²/s²) with s = 0.15 eV, and counting both spins.", "known_error": "It wasn't checked against measurements. A measured Sommerfeld coefficient is larger than the bare one, by the electrons' coupling to vibrations and spins.", "at_the_fermi_level_per_ev_and_atom": 0.78}, "run_times": ["r²SCAN ground state and Kubo–Greenwood sums in our DFT code (100 atoms): 410 s on 16 vCPUs (AMD EPYC)."]}